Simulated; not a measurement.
{"material": "amorphous Sb₁₀Te₈₂Se₈", "family": "selector and phase-change alloys", "design": {"base": "Te", "second": "Sb", "second_percent": 10, "third": "Se", "third_percent": 8, "fourth": null, "fourth_percent": 0}, "nominal_atomic_percent": {"Sb": 10.0, "Se": 8.0, "Te": 82.0}, "method": "One cell of this glass, which learned potentials quenched from the melt and DFT then relaxed. One cell's values scatter about the glass's. The melts were cooled under a load, which was chosen to bring six trial glasses near their measured densities. So fast a quench leaves more disorder than a real glass has, and the composition may really crystallise or unmix. VASP then calculated the cells in r²SCAN+rVV10 at one k-point, without spin. A cell counts as relaxed if no force is over 0.15 eV/Å. A learned potential proposes how the ions follow a strain or a field, and directions in which it slides are pinned. That can leave one cell's modulus a fifth too high. The moduli are Voigt's averages, an upper bound. Neighbours are counted within 0.4 Å of the sum of their covalent radii but not across four-membered rings, and their means are over the atoms. The mean bond length averages each kind of bond's median. The formation energy is from the elements' crystals and molecules, whose runs had their own cutoff and k-meshes, with no correction. The electrons' responses are plain r²SCAN's. The spectrum is of independent electrons on a finer mesh, with the empty bands raised by HSE06's shift. Tauc's line is fitted where α is 100,000 to 400,000 per cm. The index is at 1550 nm, from that spectrum alone. The index leaves out the defects' absorption, below the Tauc gap or under 0.25 eV in r²SCAN. A nearly gapless cell's index can be a fifth from the others'.", "check_against_measurements": {"summary": "Against measurements on chalcogenide films and glasses, this method's mean error, and its root-mean-square error in a change, were: density 3% low and 4% (32 cases, and 1 with no value); Young's modulus 14% low and 20% (32 cases); index 7% high and 11% (18 cases); dielectric constant κ 4% high and 24% (8 cases, and 2 with no value); Tauc gap 22% low and 29% (27 cases). Over amorphous materials of all sorts, they were 1% high and 2% for 50 bond lengths, and 1% high and 13% for 53 coordination numbers. Between like materials the Tauc gap did no better than predicting no change. There were too few cases to judge dielectric constant κ. No formation energy or thermal conductivity was compared.", "properties": {"density": {"bar": "met", "least_change_taken_as_resolved": "10%"}, "Young's modulus": {"bar": "missed, with an error in a change of 20%, against a bar of 13% and 44% for predicting no change", "least_change_taken_as_resolved": "22%"}, "refractive index": {"bar": "missed, with an error in a change of 11%, against a bar of 3.5% and 22% for predicting no change", "least_change_taken_as_resolved": "13%"}, "mean bond length": {"bar": "missed, with an error in a change of 2.7% among films, against a bar of 2% and 22% for predicting no change", "least_change_taken_as_resolved": "4%"}, "mean coordination number": {"bar": "missed, with an error in a change of 13% (15% among films), against a bar of 10% and 69% for predicting no change", "least_change_taken_as_resolved": "17%"}}, "failed": {"Tauc gap, between like materials": "an error in a change of 29%, against a bar of 9% and 24% for predicting no change"}}, "atoms_in_the_cell": {"Sb": 10, "Se": 8, "Te": 82}, "density_g_per_cm3": 5.706, "youngs_modulus_gpa": 18.757, "mean_coordination": 2.32, "mean_bond_length_angstrom": 2.824, "formation_energy_ev_per_atom": 0.079, "bulk_modulus_gpa": 17.352, "shear_modulus_gpa": 7.106, "failures": [], "structure_from_the_learned_potential": {"cubic_cell_side_angstrom": 15.103, "positions_angstrom": {"Sb": [[9.975, 14.483, 3.916], [6.405, 0.115, 7.564], [12.883, 12.436, 2.451], [9.39, 10.976, 1.796], [11.817, 14.881, 8.039], [5.556, 14.165, 3.187], [3.511, 12.238, 6.736], [10.843, 4.077, 12.446], [1.703, 13.563, 3.067], [7.549, 5.411, 3.838]], "Se": [[9.567, 0.215, 6.518], [12.176, 5.148, 8.352], [11.829, 12.863, 4.786], [11.773, 9.866, 2.229], [10.311, 13.09, 9.196], [11.191, 1.717, 9.624], [10.516, 13.282, 1.266], [6.239, 7.317, 0.922]], "Te": [[4.004, 11.764, 3.654], [6.295, 2.811, 5.014], [0.885, 11.42, 12.279], [3.982, 13.731, 14.034], [9.067, 5.857, 13.798], [6.722, 9.456, 4.737], [0.288, 0.071, 5.808], [0.103, 0.294, 14.851], [5.63, 6.954, 5.318], [4.567, 9.015, 8.096], [9.166, 9.638, 6.033], [5.574, 1.11, 13.655], [7.863, 3.48, 8.402], [1.94, 14.982, 12.411], [11.55, 8.785, 12.793], [5.914, 8.058, 12.128], [11.726, 6.116, 1.6], [9.753, 4.032, 1.798], [9.733, 6.909, 10.913], [6.506, 12.887, 0.777], [14.197, 14.112, 9.991], [5.397, 0.604, 10.148], [10.099, 11.952, 12.558], [13.162, 4.895, 13.796], [7.995, 0.068, 15.047], [0.945, 9.749, 1.545], [4.541, 10.02, 13.409], [5.237, 9.65, 1.065], [12.308, 0.124, 11.878], [0.557, 9.31, 7.992], [2.512, 8.42, 6.104], [2.567, 6.689, 2.476], [13.693, 11.293, 10.234], [0.174, 11.19, 4.133], [8.953, 10.039, 14.223], [1.756, 1.417, 7.752], [8.576, 7.641, 2.07], [13.491, 8.68, 6.293], [11.5, 1.902, 1.636], [7.346, 1.74, 2.584], [5.739, 3.928, 0.886], [9.565, 5.758, 5.804], [14.338, 3.264, 11.784], [0.13, 7.465, 4.28], [4.022, 14.95, 6.035], [12.425, 2.055, 4.468], [7.405, 5.849, 9.703], [6.282, 11.959, 10.448], [2.861, 4.945, 7.687], [14.485, 2.66, 8.587], [14.262, 0.148, 2.481], [14.227, 4.81, 4.734], [1.121, 5.266, 11.38], [11.618, 11.14, 8.204], [1.477, 12.285, 0.516], [10.463, 1.649, 13.868], [1.611, 5.692, 0.085], [3.071, 3.476, 10.403], [13.643, 8.093, 10.941], [3.921, 6.716, 9.584], [2.949, 2.442, 13.177], [1.817, 2.467, 3.294], [0.515, 12.511, 6.739], [4.121, 5.418, 13.981], [10.162, 2.735, 5.895], [7.929, 13.6, 12.235], [2.863, 13.073, 9.507], [3.847, 4.365, 3.698], [14.007, 4.612, 1.944], [6.811, 12.352, 7.642], [10.729, 7.899, 4.372], [7.772, 9.591, 10.505], [0.579, 8.752, 13.066], [8.267, 1.355, 10.191], [14.939, 5.369, 7.979], [13.611, 9.238, 15.012], [11.556, 7.586, 8.678], [7.703, 12.79, 4.537], [3.17, 0.718, 1.572], [13.362, 13.58, 13.938], [2.811, 10.402, 10.282], [7.076, 3.857, 13.474]]}}, "structure_relaxed_by_dft": {"cubic_cell_side_angstrom": 15.302, "positions_angstrom": {"Sb": [[9.931, 14.634, 3.705], [6.526, 15.266, 7.816], [12.982, 12.617, 2.41], [9.577, 11.047, 1.768], [11.795, 14.982, 7.898], [5.532, 14.432, 3.206], [3.553, 12.465, 6.889], [10.777, 3.99, 12.602], [1.597, 13.68, 2.991], [7.772, 5.467, 3.829]], "Se": [[9.617, 0.308, 6.364], [12.268, 5.108, 8.51], [11.846, 13.134, 4.696], [11.904, 9.901, 2.24], [10.393, 13.041, 8.945], [11.235, 1.52, 9.62], [10.627, 13.394, 1.185], [6.364, 7.425, 0.956]], "Te": [[3.863, 12.098, 3.774], [6.435, 2.817, 4.975], [0.87, 11.606, 12.525], [4.171, 14.061, 14.23], [9.158, 5.818, 14.082], [6.823, 9.532, 4.644], [0.454, 0.165, 5.729], [0.139, 0.178, 14.954], [5.66, 7.07, 5.23], [4.839, 9.231, 8.437], [9.284, 9.792, 5.95], [5.403, 1.328, 13.836], [7.68, 3.156, 8.522], [1.808, 0.04, 12.511], [11.62, 8.854, 12.874], [6.032, 8.335, 12.252], [11.725, 5.979, 1.625], [9.721, 3.84, 2.1], [9.793, 6.767, 11.014], [6.33, 13.32, 0.693], [14.274, 14.232, 9.991], [5.545, 0.196, 10.443], [10.485, 12.016, 12.746], [13.18, 4.659, 13.868], [8.467, 0.439, 14.849], [0.777, 9.89, 1.542], [4.725, 10.229, 13.739], [5.848, 9.985, 1.033], [12.457, 0.022, 11.919], [0.843, 9.662, 8.132], [2.931, 8.659, 6.422], [2.757, 6.907, 2.515], [13.818, 11.451, 10.292], [0.024, 11.379, 4.239], [9.04, 10.296, 14.346], [1.81, 1.428, 7.81], [8.706, 7.664, 2.088], [14.084, 8.385, 6.785], [11.854, 1.873, 2.351], [7.446, 1.742, 2.605], [5.767, 3.996, 0.767], [9.629, 5.928, 5.927], [14.378, 3.055, 11.787], [0.549, 7.588, 4.381], [4.116, 15.172, 6.243], [12.667, 2.368, 5.002], [7.488, 5.537, 9.891], [6.654, 12.205, 10.554], [2.897, 5.368, 7.944], [14.68, 2.584, 8.686], [14.264, 0.045, 2.439], [14.52, 5.038, 4.73], [0.922, 5.177, 11.592], [11.985, 11.227, 8.111], [1.471, 12.369, 0.435], [10.916, 1.678, 14.369], [1.579, 5.772, 0.28], [3.029, 3.8, 10.424], [13.717, 8.182, 11.105], [3.975, 7.021, 9.971], [2.858, 2.503, 13.369], [2.029, 2.556, 3.395], [0.537, 12.768, 6.734], [4.07, 5.607, 14.315], [10.2, 2.926, 6.147], [8.394, 13.907, 12.575], [2.751, 13.347, 9.633], [4.053, 4.475, 3.678], [14.189, 4.785, 1.957], [6.837, 12.375, 7.708], [10.917, 8.046, 4.472], [7.96, 9.731, 10.708], [0.423, 8.903, 13.198], [8.415, 1.057, 10.335], [14.881, 5.405, 8.02], [13.702, 9.342, 15.22], [11.572, 7.542, 8.834], [7.673, 12.898, 4.429], [3.101, 0.693, 1.621], [13.531, 13.707, 14.018], [2.986, 10.826, 10.706], [7.002, 4.232, 13.433]]}}, "run_times": ["melt and quench on a learned NEP in LAMMPS, and an anneal on PET-MAD-S 1.6, 6 runs (100 atoms): 631 to 979 s each on 4 vCPUs (AMD EPYC, Intel Xeon).", "r²SCAN+rVV10 relaxation in VASP, 6 runs (100 atoms): 1,502 to 3,605 s each on 16 vCPUs (AMD EPYC, Intel Xeon).", "a step, with no result, 4 runs: 75 to 157 s each on 16 vCPUs (AMD EPYC, Intel Xeon).", "r²SCAN+rVV10 elastic constants in VASP, 6 runs (100 atoms): 1,093 to 2,526 s each on 16 vCPUs (AMD EPYC, Intel Xeon).", "HSE06 levels in VASP, 4 runs (100 atoms): 230 to 408 s each on 16 vCPUs (AMD EPYC, Intel Xeon).", "r²SCAN optical spectrum in VASP, 4 runs (100 atoms): 707 to 2,805 s each on 16 vCPUs (AMD EPYC)."]}